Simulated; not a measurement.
{"formula": "TiNb2Mn", "space_group": "I4/mmm", "property": "orbital make-up of the electronic states", "method": {"name": "r²SCAN, with Löwdin's projections of the states", "program": "our DFT code", "known_error": "In our tests on 61 crystals, our DFT code and VASP agreed within 0.05 eV on a centre and 1 point on a share nine times in ten, but another choice of orbitals often changes a share by 10 to 60% of itself, and typically moves a centre by 0.1 eV, or by 0.3 for an early metal's d and 0.7 for a metal's p."}, "notes": ["Our DFT code projects the states on free atoms' orbitals, made orthogonal by Löwdin's method, and our own script averages over energy, so counts and shares are approximate.", "A shell's centre is the mean energy of the middle 80% of its filled states, over all its element's atoms, and its marks are the means around their 10% and 90% points. Its count includes its share of the bonds, so a formally empty shell has one too.", "Energies are from the Fermi level, and states are counted down to −12 eV, or −17 for Ti 3d and Nb 4d. A shell may have gaps between its marks, so its centre is a mean and needn't be a level. Weight in a distant band can pull a mark far out, and the centre too.", "Densities of states are of both spins, and are converged to about 5%, except beside narrow peaks and in dips. Those at the Fermi level are averaged over about 0.1 eV, so beside a steep edge they take in its tail.", "The rest of the states lies in shells that aren't named, such as most elements' outer s, or in no orbital, as between the atoms. Most metals' empty p shells aren't projected on, so their neighbours' counts and shares take in part of that weight."], "structure": {"cell": {"a": 4.327, "c": 13.447}, "sites": [["Ti", "4e", 0, 0, 0.1439], ["Nb", "4c", 0, 0.5, 0], ["Nb", "4e", 0, 0, 0.3619], ["Mn", "4d", 0, 0.5, 0.25]], "relaxed_in": "r²SCAN", "starting_structure": "a calculated one from the Alexandria database"}, "values": {"filled_shells": {"Ti 3d": {"electrons_per_atom": 2.8, "centre_eV": -1.71, "lower_mark_eV": -3.3, "upper_mark_eV": -0.4}, "Nb 4d": {"electrons_per_atom": 4.3, "centre_eV": -2.04, "lower_mark_eV": -3.6, "upper_mark_eV": -0.5}, "Mn 3d": {"electrons_per_atom": 6.0, "centre_eV": -1.57, "lower_mark_eV": -3.0, "upper_mark_eV": -0.6}}, "states_at_the_fermi_level_per_eV_per_atom": 0.77, "mean_states_per_eV_per_atom_in_ranges_from_the_fermi_level": {"−1.5 to 0 eV": 1.31, "−0.3 to 0 eV": 0.77, "0 to 0.3 eV": 0.83, "0 to 1.5 eV": 0.9}, "shares_at_the_fermi_level_percent": {"Nb 4d": 47, "Ti 3d": 21, "Mn 3d": 15, "the rest": 17}, "states_at_the_fermi_level_per_eV_per_atom_of_its_element": {"Ti 3d": 0.66, "Nb 4d": 0.72, "Mn 3d": 0.48}}, "ground_state": {"method": "r²SCAN", "program": "our DFT code", "energy_above_hull_meV_per_atom": 87, "magnetic_order": "none"}, "notes_on_the_results": {"notes": ["Within 1.5 eV of the Fermi level the density of states, per eV and atom and averaged over about 0.1 eV, is highest (1.73) at −0.70 eV. It stays above half of that from −2.08 to −0.28 eV, which reaches beyond those 1.5 eV. Within 1.5 eV of the Fermi level it is lowest (0.68) at +0.80 eV."]}, "run_times": {"this_property": ["Our DFT code, r²SCAN single point with density of states (8 atoms, 9×9×9 k-mesh, 16×16×16 k-mesh for the density of states): 19 s on 16 vCPUs (AMD EPYC)."]}}